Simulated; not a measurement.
{"formula": "Ba3YTe4", "space_group": "P2/c", "property": "plasma frequency and Fermi velocity", "method": {"name": "r²SCAN+rVV10", "program": "The DFT code and BoltzTraP2 26.3.1", "known_error": "In our tests on 28 metals, its plasma frequencies missed the measured ones by 13% in the median and were mostly too high, most of all in the magnets Fe and FeSn, at 1.7 and 2.6 times the measured."}, "notes": ["BoltzTraP2 interpolated the bands from 768 irreducible k-points. The sums over the Fermi surface are at 300 K, without spin–orbit coupling. The plasma frequency is Drude's, unscreened. All electrons are taken to have one mean free path λ, which isn't calculated. Correlations that make electrons heavier are left out."], "structure": {"cell": {"a": 8.346, "b": 9.587, "c": 8.215, "beta": 109.61}, "sites": [["Ba", "2e", 0, 0.123, 0.25], ["Ba", "2e", 0, 0.625, 0.25], ["Ba", "2f", 0.5, 0.3748, 0.25], ["Y", "2f", 0.5, 0.8782, 0.25], ["Te", "4g", 0.2643, 0.3572, 0.5169], ["Te", "4g", 0.2777, 0.1118, 0.9984]], "relaxed_in": "r²SCAN+rVV10", "starting_structure": "a calculated one from the Alexandria database"}, "values": {"plasma_frequency_eV": 2.69, "rms_fermi_velocity_1e5_m_per_s": 5.75, "resistivity_times_mean_free_path_1e-16_ohm_m2": 40.0, "lowest_plasma_frequency_eV": 2.56, "highest_plasma_frequency_eV": 2.87, "resistivity_times_mean_free_path_along_best_axis_1e-16_ohm_m2": 35.7, "resistivity_times_mean_free_path_along_worst_axis_1e-16_ohm_m2": 44.1}, "ground_state": {"method": "r²SCAN+rVV10", "program": "dft", "energy_above_hull_meV_per_atom": 47, "magnetic_order": "none"}, "notes_on_the_results": {"notes": ["The plasma frequency is 2.87 eV at 2° from [101], 2.61 at 3° from [10−1] and 2.56 along b, with a root mean square of 2.69. On their own k-mesh, these sums have 0.32 states per eV and atom at the Fermi level.", "The resistivity times λ is 35.7 × 10⁻¹⁶ Ω m² at 2° from [101], 41.2 at 3° from [10−1] and 44.1 along b, with a harmonic mean of 40.0."]}, "run_times": {"this_property": ["r²SCAN+rVV10 single point with band energies, 7 runs (16 atoms, 72 k-points): from 16 s (bands at 40 k-points) to 2.0 min (bands at 768 k-points) on 16 vCPUs, summing to 6.8 min.", "BoltzTraP2, band interpolation and Boltzmann transport, 4 runs (16 atoms, 5 bands): from 2 s (40 irreducible k-points) to 3 s (768 irreducible k-points) on 4 vCPUs (Intel Xeon), summing to 9 s.", "Together these used 1.8 vCPU-hours."]}}